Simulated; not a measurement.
{"material": "amorphous Si₈₉B₁₁ at 2.267 g/cm³", "nominal_atomic_percent": {"B": 11.0, "Si": 89.0}, "how_its_cells_were_made": "Learned potentials (NEPs) cooled 6 melts of about 100 atoms (starting temperature 2300 to 2800 K) at 4.9 to 370 K/ps, at the stated density. Of several coolings of each, the amorphous one of lowest energy was annealed by the learned potential PET-MAD. The amorphous ones were 5 from NEP89 and 1 from the NEP fitted to PBEsol. VASP, in r²SCAN+rVV10 without spin, then relaxed each glass's atoms at 0 K. Springs hindered gas molecules from forming while it was hot. The density is an input. So fast a quench leaves far more dangling bonds than a real film has, and the composition may really crystallise or unmix.", "cells": 6, "density": {"method": "It's an input.", "g_per_cm3": 2.27}, "pressure": {"method": "The static pressure at that density, in r²SCAN+rVV10 by our DFT code.", "known_error": "It was within 1.5 GPa of VASP's in 19 films. It depends on the quench, and isn't a prediction of a deposited film's stress.", "gpa": -1.7}, "thermal_conductivity": {"method": "Calculated by the harmonic theory of Allen and Feldman, in r²SCAN+rVV10 without spin, by our plane-wave PAW DFT code. That relaxed each cell's atoms again at its volume, to 0.003 eV/Å, and found its force constants by perturbation theory, at 500 eV and the k-point (¼, ¼, ¼). They were interpolated to 4×4×4 wavevectors. The long-ranged forces of the Born charges are left out in every cell, where the filled and empty levels at that k-point, which may be a defect's, lie within 0.5 eV, and the levels there are smeared by 0.05 eV. A mode's diffusivity sums its couplings to the others by the heat flux, and we gave that sum's delta function a Gaussian's standard deviation of 1.1 to 1.2 meV, which is four spacings of the lower half of the modes. The modes have Bose–Einstein statistics, and the structure is frozen at every temperature. Anharmonicity, the long free paths of sound waves, any electrons' heat and a film's interfaces are left out.", "known_error": "It failed its check, and can read far too low. For 17 films of silicon nitride, silicon and carbon at room temperature, it gave a median 0.7 of the measured value, and 0.4 to 1.0 for eight in ten. It told them apart no better than one constant does. Hydrogenated silicon came out at a third of the measured value, and a bulk diamond-like carbon at under a tenth. Three carbon films read 0.8 to 1.5 at room temperature, and 0.4 to 0.9 at 100 K.", "numerical_tests": "In tests on ten networks' cells, more k-points moved the value at 300 K by 1% or less, and the Born charges' forces by up to 3%. Twice the atoms raised silicon's by 11%. VASP's force constants, with our own sum, agreed within about 1% in one cell.", "cautions": ["Some of these results are doubtful; see the notes after them."], "at_300_k_w_per_m_k": 0.756, "its_standard_error_over_the_cells": 0.01, "by_cell_at_300_k_w_per_m_k": {"1": 0.735, "2": 0.78, "3": 0.762, "4": 0.791, "5": 0.748, "6": 0.716}, "thermal_diffusivity_at_300_k_mm2_per_s": 0.44, "by_temperature_w_per_m_k": {"100 K": 0.453, "150 K": 0.598, "200 K": 0.679, "250 K": 0.726, "300 K": 0.756, "400 K": 0.787, "500 K": 0.803, "600 K": 0.812}, "notes_on_the_results": {"cautions": ["In cells 2 and 4, halving or doubling the Gaussian changes the value at 300 K by 13%.", "In every cell, halving or doubling the Gaussian changes the value at 100 K by 12 to 19%."]}}, "minimum_thermal_conductivity": {"method": "Cahill and Pohl's formula, for comparison, with the speeds of sound from Voigt's averages of VASP's r²SCAN+rVV10 elastic constants. For those a learned potential proposed how the ions follow a strain.", "known_error": "For 17 films, the value at 300 K was a median 0.75 of the measured one, and 0.55 to 1.5 for eight in ten. It told them apart no better than one constant does.", "longitudinal_and_transverse_speeds_km_per_s": [7.79, 4.52], "at_300_k_w_per_m_k": 1.1, "at_high_temperature_w_per_m_k": 1.3}, "thermodynamics": {"method": "Our harmonic sums over the same r²SCAN+rVV10 modes of our DFT code, at constant volume.", "known_error": "They weren't checked against measurements. They leave out anharmonicity, expansion, the glass transition and the configurational entropy.", "heat_capacity_j_per_g_k": {"100 K": 0.306, "150 K": 0.48, "200 K": 0.609, "250 K": 0.697, "300 K": 0.758, "400 K": 0.831, "500 K": 0.87, "600 K": 0.893}, "vibrational_entropy_at_300_k_j_per_k_and_mole_of_atoms": 20.1, "zero_point_energy_mev_per_atom": 61.7}, "vibrations": {"method": "Our sums over the same harmonic r²SCAN+rVV10 modes and Allen–Feldman diffusivities of our DFT code, with the cells pooled. A participation ratio is 1 where all atoms share a mode's energy equally.", "known_error": "They weren't checked against measurements. In four cells of various glasses, VASP's wavenumbers agreed within about 5 cm⁻¹ (root mean square). So small a cell describes the lowest band poorly, and overstates a localised mode's participation ratio.", "columns": ["per cent of the modes", "their mean diffusivity in mm²/s", "per cent of the conductivity at 300 K", "their mean participation ratio at Γ"], "by_wavenumber_per_cm": {"0 to 100": [4.2, 1.512, 18.1, 0.42], "100 to 200": [27.0, 0.582, 42.9, 0.54], "200 to 300": [13.0, 0.627, 20.6, 0.46], "300 to 400": [18.9, 0.297, 12.8, 0.44], "400 to 500": [25.0, 0.105, 5.3, 0.31], "500 to 600": [6.3, 0.025, 0.3, 0.09], "600 to 700": [3.0, 0.005, 0.0, 0.03], "700 to 800": [1.4, 0.002, 0.0, 0.02], "800 to 900": [0.5, 0.0, 0.0, 0.03], "900 to 1000": [0.3, 0.0, 0.0, 0.03], "1000 to 1100": [0.1, 0.0, 0.0, 0.03], "1100 to 1200": [0.3, 0.0, 0.0, 0.03], "1300 to 1400": [0.1, 0.0, 0.0, 0.02]}}, "run_times": ["r²SCAN+rVV10 relaxation, perturbation theory and Allen–Feldman sums in our DFT code, 6 runs (97 to 104 atoms): 599 to 1,494 s each on 16 vCPUs (AMD EPYC)."]}